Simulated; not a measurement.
{"formula": "PbFeIO6", "space_group": "P312", "property": "band gap and magnetic moments under pressure", "method": {"name": "r²SCAN, from cells of slightly less and more volume with the shape and atoms relaxed, at 0 K", "program": "dft", "known_error": "In our tests of r²SCAN on nine mostly stiff crystals without moments, the gap's dE/d ln V was on average 1.0 eV from the measured one and its dE/dP 7 meV per GPa, though a soft crystal's error per GPa can be many times that, and those tests say nothing of a magnet's slopes."}, "notes": ["The slopes leave out spin–orbit coupling, which can change them.", "The remaining notes are on the crystal's structure and ground state.", "r²SCAN can choose the wrong magnetic order, or give one to a crystal that really has none."], "caution": "The crystal's structure or ground state is in some doubt; see the notes after the results.", "values": {"gap_slope_with_pressure_meV_per_GPa": -25.3, "gap_slope_with_log_volume_eV": 2.33, "least_direct_gap_slope_with_log_volume_eV": 2.53, "log_moment_slope_with_log_volume": 0.03, "hydrostatic_bulk_modulus_GPa": 92.3}, "structure": {"cell": {"a": 5.225, "c": 5.367}, "sites": [["Pb", "1a", 0, 0, 0], ["Fe", "1d", "1/3", "2/3", 0.5], ["I", "1f", "2/3", "1/3", 0.5], ["O", "6l", 0.3889, 0.019, 0.7001]], "relaxed_in": "r²SCAN", "starting_structure": "a guess, made by putting other elements into another crystal's structure, and relaxing or resizing it with learned potentials"}, "ground_state": {"method": "r²SCAN", "program": "dft", "energy_above_hull_meV_per_atom": 0, "band_gap_eV": 1.32, "band_gap_with_spin_orbit_eV": 1.3, "magnetic_order": "antiferromagnetic"}, "notes_on_the_results": {"notes": ["With 2% less and more volume (steps of 0.02 in ln V), and the shape and atoms relaxed, in the same magnetic order, the pressure changes by +1.93 and −1.77 GPa, which is a bulk modulus of 92.3 GPa. Each 1% of volume changes a by 0.17% and c by 0.65%.", "The r²SCAN gap changes by −51 meV when squeezed and by +43 meV when stretched, so dE/d ln V is 2.33 eV and dE/dP is −25.3 meV per GPa.", "The least direct gap changes by −54 meV when squeezed and by +47 meV when stretched, so its dE/d ln V is 2.53 eV and its dE/dP is −27.4 meV per GPa.", "The integral of the spin density's size, which is 0.55 μB per atom, changes by −0.06% when squeezed and by +0.05% when stretched, so d ln m/d ln V is 0.03.", "The remaining notes are on the crystal's structure and ground state.", "Without a U, the gap in r²SCAN of a compound with moments on an open d shell can be several times too narrow."]}, "run_times": {"this_property": ["r²SCAN relaxation in a fixed cell, 7 runs (36 atoms, 98 k-points, spin-polarised): from 1.9 min (3 steps) to 4.5 min (5 steps) on 16 vCPUs (Intel Xeon), summing to 21 min.", "r²SCAN single point with band energies, 3 runs (36 atoms, 98 k-points, spin-polarised): from 93 s (bands at 54 k-points) to 3.1 min (bands at 52 k-points) on 16 vCPUs (Intel Xeon), summing to 6.9 min.", "Together these used 7.5 vCPU-hours."]}}